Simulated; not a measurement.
{"formula": "AgBi2InS5", "space_group": "Cmc2_1", "property": "point defect", "of": {"defect": "N on S's site", "site": ["S", "4a", 0, 0.1453, 0.924]}, "method": {"name": "r²SCAN supercell at one k-point, searched from several starting structures in PBEsol, corrected for its size, and set against HSE06's band edges", "program": "VASP 6.6.1, with our DFT code for the band edges and the permittivity, and pydefect 0.10.1 for the correction", "known_error": "Twenty-four acceptors' levels were 0.26 eV from measured ones on average, and mostly too deep; formation energies were 0.5 eV off for Schottky and Frenkel pairs, nearly all in halides, and a like calculation of neutral oxygen vacancies was 0.8 eV off."}, "notes": ["N₂ is taken as no richer than at 1000 K and 1 bar, and all else is at 0 K.", "Only the nearest neighbours are listed, so longer bonds may be left out.", "The remaining notes are on the crystal's structure and ground state.", "r²SCAN puts Cu's and Ag's filled d levels too high, so such a compound's gap is typically 0.6 to 1.1 eV too narrow, and can close.", "With spin–orbit coupling a gap in r²SCAN is usually too narrow, so it needn't be nearer the real one than the gap without."], "caution": "Some of these results are doubtful; see the notes after them.", "values": {"host_band_gap_eV": 1.86, "stable_charges": [1, -1], "further_charges_may_be_stable": true, "transition_levels": [{"charges": "+1/-1", "above_valence_band_eV": 0.42, "below_conduction_band_eV": 1.44}], "formation_energy_with_fermi_level_at_valence_band_top_eV": {"+1": 2.6, "-1": 3.44}, "formation_energy_with_fermi_level_in_mid_gap_eV": 2.51, "growth_for_these_energies": {"favours_the_defect": "most", "chemical_potentials_from_elements_at_0_K_eV": {"N": -1.03, "S": -0.69}, "in_equilibrium_with": ["the phases into which the crystal would decompose, in its place", "elemental Ag", "N₂ gas at 1000 K and 1 bar", "solid AgInS₂ from the Materials Project", "solid AgIn₅S₈ from the Materials Project"]}}, "structure": {"cell": {"a": 3.923, "b": 17.691, "c": 12.714}, "sites": [["Ag", "4a", 0, 0.0124, 0], ["Bi", "4a", 0, 0.347, 0.2778], ["Bi", "4a", 0, 0.4047, 0.7338], ["In", "4a", 0, 0.2937, 0.9828], ["S", "4a", 0, 0.0033, 0.6972], ["S", "4a", 0, 0.1453, 0.924], ["S", "4a", 0, 0.2064, 0.329], ["S", "4a", 0, 0.2192, 0.6136], ["S", "4a", 0, 0.4347, 0.9328]], "relaxed_in": "r²SCAN", "starting_structure": "a calculated one from the Alexandria database"}, "ground_state": {"method": "r²SCAN", "program": "our DFT code", "energy_above_hull_meV_per_atom": 46, "magnetic_order": "none"}, "notes_on_the_results": {"notes": ["Charges from +1 to −1 were calculated, in a supercell of 54 atoms whose images lie 10.6 Å apart. There, at one mean-value k-point, away from Γ, VASP relaxed twelve defect structures with PBEsol, and then, with r²SCAN, the best at each charge that the defect held. A relaxation stops, often at its first step in the second functional, once it is predicted to gain under 4 meV more in the first or 8 meV in the second, and that gain is counted. One that runs out of steps may have up to 50 meV left. The size correction (after Kumagai and Oba) uses a static permittivity of 16 to 84 by axis. Of three sites it is on the one that is lowest at a charge of −1, by 0.48 and 0.61 eV in PBEsol. Its other charges were started only there, and on another site its levels may differ. Of the five sites that S has, only three were calculated.", "Aligned by the mean electrostatic potential, HSE06's valence-band top lies 0.47 eV below r²SCAN's, and its conduction-band bottom 0.09 eV above r²SCAN's, whose gap is 1.30 eV with the supercell's settings. These values leave out spin–orbit coupling, which narrows the ground state's gap by 0.33 eV. Unless it is said below, a deep level stays put while those edges move, so its depth changes by that edge's shift.", "The level (+1/−1) is where those two charges cross, but the charge 0 may be stable between them, since the search for a trapped hole found only one that has at most a quarter of its orbital on any one atom, and whose depth this method can't give. The charge of +1 may not be stable at all, since the state at a charge of 0 may lie lower.", "At a charge of −1, it has 2 Bi at 2.23 to 2.26 Å, 1 Ag at 2.28 Å and 1 In at 2.29 Å, where S had 1 Ag at 2.54 Å, 2 Bi at 2.71 Å and 1 In at 2.73 Å, and lies 0.3 Å off the site. At a charge of +1, it has 1 S at 1.71 Å, 1 In at 2.18 Å and 1 Bi at 2.28 Å, where S had 1 Ag at 2.54 Å, 2 Bi at 2.71 Å and 1 In at 2.73 Å (of which 1 Ag is now 4.98 Å away and 1 Bi is now 3.10 Å away), and lies 1.5 Å off the site, and one Ag atom has moved 1.1 Å away from the defect's site.", "These energies put the crystal 46 meV per atom above its competing phases of other formulas, so it is taken as level with them, which narrows the chemical potentials' range or fixes them.", "These further numbers aren't settled. A state at a charge of 0 isn't counted, since a carrier might trap itself more deeply. If it is counted, then by r²SCAN's own states, at +1, 0 and −1, (0/−1) lies 0.71 eV inside the valence band. At a charge of 0 the search for a trapped hole found one that is bound by 0.25 eV, but only 19% of it lies on its leading atom. The distortion that traps the hole costs 0.29 eV, so that its light would peak at 1.32 eV."]}, "run_times": {"this_property": ["Our DFT code, r²SCAN single point (18 atoms, 24 k-points): 15 s on 4 vCPUs (AMD EPYC).", "Our DFT code, HSE06 single point with band energies (18 atoms, 60 k-points, bands at 3 k-points): 4.1 min on 32 vCPUs (Intel Xeon).", "Our DFT code, r²SCAN single point with band energies (18 atoms, 81 k-points, bands at 4 k-points): 27 s on 4 vCPUs (AMD EPYC).", "Our DFT code, r²SCAN DFPT Γ-point phonons, permittivity and Born charges with their ground state (18 atoms, 81 k-points, further k-points of its own for the field's response): 2.9 min on 16 vCPUs (AMD EPYC).", "Our DFT code, r²SCAN DFPT Γ-point phonons with their ground state (18 atoms, 240 k-points): 4.5 min on 16 vCPUs (AMD EPYC).", "pydefect, finite-size charge corrections, 14 runs: 2 to 3 s each on 4 vCPUs (AMD EPYC), summing to 35 s.", "Its runs, timed or not, include those on the perfect crystal, and any on an element, but not those behind its hull of competing phases."]}}